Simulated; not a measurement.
{"material": "amorphous SiO₂/largely crystalline HfO₂ with an oxide layer of 75% Dy and 25% Nb", "family": "dipole layers between amorphous silica and largely crystalline hafnia", "design": {"dopant": "Dy", "codopant": "Nb", "share": 25}, "added_cations_1e14_per_cm2": {"Dy": 5.44, "Nb": 1.81}, "method": "Learned potentials made this structure. NEP89 quenched the two films, and PET-MAD relaxed them, and then, with every mass set to 25 u, melted the middle of the stack at 5000 K, held it at 3200 K for 4.5 ps, cooled it to 1400 K in 9 ps and then to 100 K, and relaxed it. r²SCAN in our DFT code at 500 eV (PAW, Γ point, dipole correction) then relaxed it for up to 12 steps, towards 0.12 eV/Å. Atoms tagged 0 stayed where the potentials put them, and those tagged 2 moved as one body. The undoped stacks' and crystalline oxides' values were calculated beforehand in our DFT code, with the same PAW files. A threshold shift is the vacuum step of a blank, which is the same stack with a layer of HfO₂, less this stack's. The learned potential is poor for open 4f shells, so it melted Y in place of Dy, and only the DFT relaxation tells the two apart. There Dy is trivalent, with its 4f electrons held in the core, so their levels are left out of the gap.", "check_against_measurements": "This method missed its check: for six elements, differences between mean shifts were 0.32 V off, where 0.25 was allowed and predicting no change gives 0.44. That supports a large change's direction, and not its size. The other quantities are unchecked. Measured with Dy alone, in other stacks: about −0.25 V from a 1 nm cap, of which an unknown share reached the interface (Van Elshocht et al., Journal of Vacuum Science and Technology B 27, 209, 2009). No measured shift was compared for Nb.", "limits": "There is no silicon channel, gate metal or fixed charge, and the layer was put at the interface by hand. The potentials have no explicit long-range electrostatics. PET-MAD's energies favour large dipoles more than r²SCAN's do, so it probably exaggerates differences between layers. The slab's free faces can set its gap. The melt's height is fixed by an assumed volume for each oxide, which the added thickness mostly repeats.", "note": "This is one small glass. Its step scatters from glass to glass by 0.6 to 1.2 V, depending on the layer, so only the mean of many is a prediction. A state's shares are as our DFT code divides it among the atoms, and another division would give other shares.", "caution": "Some of these results are doubtful; see the notes after them.", "zero_of_the_shifts": "The blank only adds HfO₂ to HfO₂, which should shift nothing, yet its vacuum step lies 0.26 ± 0.05 V from that of the stack with no layer, for an unknown cause. So the zero of these shifts is unsure by about that much, and those from the blank were mostly more negative than the measured ones.", "threshold_shift_of_all_cells_V": {"mean": -0.32, "standard_error": 0.066, "cells": 128, "mean_from_the_stack_with_no_layer": -0.056}, "r2SCAN": {"vacuum_step_hafnia_less_silica_eV": -0.854, "slab_gap_eV": 3.701, "highest_filled_state_shares": {"Si": 0.0, "O": 0.95, "Hf": 0.04, "Dy": 0.0, "Nb": 0.0}, "lowest_empty_state_shares": {"Si": 0.0, "O": 0.34, "Hf": 0.06, "Dy": 0.05, "Nb": 0.55}, "threshold_shift_V": -0.542, "largest_force_left_eV_per_angstrom": 0.812, "dopants": {"Dy": {"effective_coordination_number": 5.36, "oxygen_bond_angstrom": 2.249, "share_of_its_oxygens_on_Si": 0.23, "share_of_its_oxygens_on_Hf": 0.62}, "Nb": {"effective_coordination_number": 4.62, "oxygen_bond_angstrom": 1.936, "share_of_its_oxygens_on_Si": 0.0, "share_of_its_oxygens_on_Hf": 0.6}}, "Si_O_Si_bridges": 45, "oxygens_on_one_Si": 6, "O_O_bonds": 0}, "structure_from_the_learned_potentials": {"cell_angstrom": [10.5, 10.5, 29.0], "elements": "Si O O Si O O O O O O O O O O Si O O O O Si O Si O Si O O O Si O O Si O Si Si O O O O O Si O O Si Si Si Si Si O O O O O O Si Si O O O Si Si Si Si O O O O O O Si Si O O O O Hf O O Hf Hf O O Hf O O O O O Hf Hf O O Hf Hf O O Hf O O O O O Hf O O O Hf Hf Hf O O Hf O O O Hf O O O O O O O O Hf O Hf Hf Hf Hf O O O O O O O O Hf Hf Hf Hf O O O O O Dy Dy O O Dy O O Dy O O Nb Nb Dy O O Dy O O O O", "tags": "1001111100110100100000001010110110011001000101000001100100111100111110012212212222211111122211212111212122211212122211221122112121112212122211111111111111111111111111", "positions_angstrom": [[5.618, 5.423, 9.743], [6.033, 1.217, 6.145], [3.886, 8.082, 8.461], [3.661, 3.4, 10.67], [8.928, 9.32, 13.108], [1.036, 6.089, 11.68], [10.079, 0.95, 9.512], [7.123, 5.567, 10.374], [4.447, 2.524, 7.871], [1.002, 2.716, 5.108], [3.852, 3.228, 12.257], [0.44, 3.258, 10.978], [8.086, 0.843, 7.831], [1.34, 7.737, 9.483], [3.244, 1.565, 8.401], [6.092, 9.52, 7.677], [2.578, 4.561, 10.335], [9.304, 9.105, 7.88], [6.905, 5.936, 5.873], [1.547, 9.244, 5.712], [5.449, 5.414, 8.124], [9.769, 4.477, 8.341], [0.288, 3.91, 7.24], [2.596, 6.413, 5.835], [8.754, 1.951, 11.517], [10.462, 9.365, 5.433], [8.618, 9.502, 10.302], [6.982, 0.121, 6.847], [5.071, 8.119, 12.711], [5.075, 3.956, 10.146], [2.14, 1.703, 5.723], [8.83, 7.085, 11.732], [4.535, 8.062, 11.233], [4.805, 9.402, 8.648], [7.857, 9.764, 5.779], [9.035, 3.297, 9.166], [2.904, 8.112, 11.446], [8.753, 5.523, 7.65], [1.642, 5.239, 5.237], [5.071, 2.92, 13.314], [5.622, 3.816, 5.972], [9.032, 7.354, 5.816], [8.516, 5.862, 6.086], [9.728, 2.356, 10.297], [4.952, 2.414, 6.321], [9.186, 8.726, 11.632], [9.152, 8.893, 6.244], [4.192, 6.049, 5.815], [2.104, 0.169, 5.171], [2.278, 7.878, 5.13], [9.487, 4.816, 5.225], [3.086, 2.042, 9.942], [0.327, 8.602, 11.682], [5.515, 5.344, 6.488], [2.284, 7.912, 8.212], [5.128, 9.256, 10.244], [2.138, 6.531, 7.39], [2.01, 1.713, 7.359], [9.007, 10.356, 8.901], [1.44, 7.612, 11.077], [1.019, 4.762, 10.648], [7.752, 5.812, 11.863], [3.814, 0.082, 8.239], [1.738, 9.137, 7.315], [0.133, 5.307, 9.428], [8.461, 2.336, 14.152], [4.803, 6.596, 10.515], [6.44, 2.625, 12.465], [8.038, 2.862, 12.682], [0.465, 4.179, 5.65], [3.65, 2.209, 5.373], [1.142, 8.168, 14.692], [7.237, 10.124, 23.826], [1.989, 3.113, 23.843], [9.996, 10.181, 18.364], [1.99, 10.117, 23.831], [4.433, 6.61, 23.892], [2.045, 8.291, 19.751], [5.862, 3.113, 22.352], [9.677, 3.116, 23.889], [7.237, 3.12, 23.819], [0.617, 10.118, 22.359], [9.678, 6.62, 23.883], [0.789, 1.42, 18.285], [3.245, 8.804, 18.073], [6.094, 10.007, 20.235], [3.291, 3.165, 19.905], [4.816, 3.068, 18.566], [7.223, 8.224, 16.406], [1.989, 6.62, 23.842], [4.433, 3.108, 23.887], [0.619, 3.119, 22.368], [2.1, 4.948, 19.715], [0.865, 6.616, 20.263], [10.002, 4.867, 22.074], [4.703, 10.161, 18.73], [2.025, 8.365, 21.879], [0.809, 10.041, 20.065], [8.499, 8.79, 17.843], [5.081, 2.855, 16.531], [7.274, 8.367, 21.874], [9.813, 6.316, 17.588], [10.0, 8.369, 22.068], [3.296, 6.624, 19.738], [2.028, 4.87, 21.886], [8.532, 8.368, 23.456], [3.281, 1.36, 23.464], [7.497, 1.331, 19.739], [5.915, 4.782, 18.092], [7.275, 4.875, 21.87], [2.171, 1.405, 19.763], [4.432, 10.11, 23.89], [2.13, 3.072, 15.883], [9.678, 10.118, 23.882], [8.528, 1.368, 23.453], [7.272, 1.368, 21.868], [8.804, 1.358, 17.981], [6.184, 6.767, 20.193], [10.001, 1.371, 22.069], [4.746, 1.361, 22.068], [3.522, 1.317, 18.061], [7.244, 9.815, 15.398], [4.751, 4.864, 22.077], [3.281, 8.36, 23.465], [6.076, 3.055, 20.202], [7.423, 8.356, 19.707], [8.529, 4.867, 23.456], [3.528, 1.701, 15.9], [5.863, 10.114, 22.357], [0.804, 3.152, 20.188], [2.995, 5.333, 14.478], [5.992, 1.267, 18.406], [2.025, 1.372, 21.88], [4.749, 8.361, 22.074], [8.701, 4.496, 17.497], [7.239, 6.619, 23.836], [8.666, 3.036, 19.915], [0.62, 6.618, 22.365], [5.868, 6.614, 22.362], [3.284, 4.861, 23.47], [10.013, 3.035, 18.502], [0.074, 10.01, 16.309], [8.625, 10.116, 19.953], [3.349, 10.211, 20.163], [3.27, 4.721, 17.803], [2.701, 6.972, 16.497], [4.496, 6.696, 17.948], [10.098, 6.914, 14.054], [6.9, 6.168, 13.138], [5.96, 8.523, 18.068], [8.99, 0.248, 14.766], [0.404, 5.603, 15.663], [8.669, 6.687, 19.182], [4.937, 6.399, 13.97], [5.478, 4.194, 14.241], [8.55, 4.424, 12.328], [1.771, 8.807, 16.314], [2.179, 5.02, 16.044], [7.427, 4.923, 19.689], [2.866, 10.237, 15.837], [8.792, 7.002, 15.861], [6.696, 4.32, 16.101], [0.678, 4.855, 18.17], [4.489, 1.693, 14.181], [5.904, 6.607, 15.968], [0.686, 8.159, 18.008]]}, "structure_after_r2SCAN": {"cell_angstrom": [10.5, 10.5, 29.0], "elements": "Si O O Si O O O O O O O O O O Si O O O O Si O Si O Si O O O Si O O Si O Si Si O O O O O Si O O Si Si Si Si Si O O O O O O Si Si O O O Si Si Si Si O O O O O O Si Si O O O O Hf O O Hf Hf O O Hf O O O O O Hf Hf O O Hf Hf O O Hf O O O O O Hf O O O Hf Hf Hf O O Hf O O O Hf O O O O O O O O Hf O Hf Hf Hf Hf O O O O O O O O Hf Hf Hf Hf O O O O O Dy Dy O O Dy O O Dy O O Nb Nb Dy O O Dy O O O O", "tags": "1001111100110100100000001010110110011001000101000001100100111100111110012212212222211111122211212111212122211212122211221122112121112212122211111111111111111111111111", "positions_angstrom": [[5.415, 5.46, 9.747], [6.033, 1.217, 6.145], [3.886, 8.082, 8.461], [3.55, 3.379, 10.659], [8.652, 9.16, 12.976], [1.043, 6.111, 11.641], [10.049, 0.95, 9.533], [6.816, 5.744, 10.508], [4.447, 2.524, 7.871], [1.002, 2.716, 5.108], [3.671, 3.246, 12.251], [0.279, 3.295, 11.02], [8.086, 0.843, 7.831], [1.381, 7.752, 9.505], [3.244, 1.565, 8.401], [6.092, 9.52, 7.677], [2.447, 4.48, 10.255], [9.304, 9.105, 7.88], [6.905, 5.936, 5.873], [1.547, 9.244, 5.712], [5.449, 5.414, 8.124], [9.769, 4.477, 8.341], [0.288, 3.91, 7.24], [2.596, 6.413, 5.835], [8.523, 1.931, 11.375], [10.462, 9.365, 5.433], [8.509, 9.497, 10.23], [6.982, 0.121, 6.847], [5.135, 8.061, 12.577], [4.951, 3.974, 10.15], [2.14, 1.703, 5.723], [8.763, 7.004, 11.583], [4.433, 8.065, 11.183], [4.805, 9.402, 8.648], [7.857, 9.764, 5.779], [8.995, 3.294, 9.11], [2.829, 8.199, 11.553], [8.753, 5.523, 7.65], [1.642, 5.239, 5.237], [4.872, 2.947, 13.337], [5.622, 3.816, 5.972], [9.032, 7.354, 5.816], [8.516, 5.862, 6.086], [9.623, 2.361, 10.281], [4.952, 2.414, 6.321], [9.076, 8.649, 11.51], [9.152, 8.893, 6.244], [4.192, 6.049, 5.815], [2.104, 0.169, 5.171], [2.278, 7.878, 5.13], [9.487, 4.816, 5.225], [3.06, 1.988, 9.947], [0.216, 8.644, 11.572], [5.515, 5.344, 6.488], [2.284, 7.912, 8.212], [5.102, 9.244, 10.236], [2.138, 6.531, 7.39], [2.01, 1.713, 7.359], [8.989, 10.362, 8.89], [1.388, 7.645, 11.104], [0.931, 4.779, 10.666], [7.599, 5.845, 11.907], [3.814, 0.082, 8.239], [1.738, 9.137, 7.315], [0.074, 5.331, 9.432], [8.39, 2.259, 13.975], [4.481, 6.582, 10.454], [6.216, 2.538, 12.508], [7.823, 2.806, 12.583], [0.465, 4.179, 5.65], [3.65, 2.209, 5.373], [0.217, 8.67, 14.737], [6.309, 10.565, 23.773], [1.061, 3.554, 23.791], [9.164, 10.67, 18.377], [1.061, 10.558, 23.778], [3.504, 7.051, 23.84], [1.238, 8.719, 19.72], [4.933, 3.554, 22.299], [8.748, 3.558, 23.837], [6.308, 3.561, 23.767], [-0.312, 10.559, 22.307], [8.75, 7.061, 23.83], [-0.053, 1.902, 18.268], [2.484, 9.161, 18.085], [5.192, 10.43, 20.179], [2.43, 3.587, 19.865], [3.957, 3.519, 18.507], [6.589, 8.578, 16.379], [1.061, 7.061, 23.789], [3.504, 3.548, 23.834], [-0.31, 3.56, 22.316], [1.262, 5.349, 19.677], [-0.037, 7.042, 20.151], [9.073, 5.308, 22.021], [3.863, 10.599, 18.656], [1.097, 8.806, 21.827], [-0.053, 10.467, 20.02], [7.754, 9.19, 17.883], [4.347, 3.335, 16.497], [6.345, 8.808, 21.822], [9.132, 6.866, 17.919], [9.072, 8.81, 22.015], [2.434, 7.024, 19.682], [1.1, 5.311, 21.834], [7.603, 8.809, 23.404], [2.353, 1.801, 23.412], [6.63, 1.786, 19.714], [5.072, 5.243, 18.088], [6.347, 5.316, 21.818], [1.323, 1.847, 19.718], [3.504, 10.551, 23.837], [1.597, 3.415, 15.607], [8.75, 10.559, 23.83], [7.6, 1.809, 23.401], [6.344, 1.809, 21.815], [7.951, 1.816, 18.031], [5.271, 7.238, 20.103], [9.072, 1.812, 22.017], [3.817, 1.802, 22.016], [2.695, 1.76, 17.971], [6.94, 9.953, 15.178], [3.822, 5.305, 22.024], [2.353, 8.801, 23.413], [5.181, 3.505, 20.151], [6.548, 8.821, 19.685], [7.6, 5.308, 23.404], [2.941, 2.035, 15.809], [4.934, 10.554, 22.304], [-0.065, 3.598, 20.175], [2.724, 5.719, 14.508], [5.158, 1.706, 18.343], [1.097, 1.813, 21.827], [3.82, 8.802, 22.022], [7.874, 4.947, 17.635], [6.31, 7.06, 23.783], [7.792, 3.476, 19.96], [-0.309, 7.059, 22.312], [4.939, 7.055, 22.31], [2.356, 5.302, 23.417], [9.134, 3.491, 18.537], [-0.547, 10.459, 16.431], [7.743, 10.571, 19.952], [2.489, 10.661, 20.085], [2.467, 5.111, 17.749], [1.932, 7.372, 16.419], [3.703, 7.129, 17.925], [9.21, 7.132, 14.169], [7.108, 6.313, 13.38], [5.177, 8.99, 17.918], [8.799, 0.215, 14.543], [-0.119, 5.782, 15.395], [7.834, 7.152, 19.351], [4.719, 6.432, 13.828], [5.296, 4.305, 14.141], [8.221, 4.36, 12.197], [1.064, 9.187, 16.286], [1.62, 5.356, 15.875], [6.561, 5.362, 19.676], [2.246, 10.558, 15.772], [8.204, 7.327, 16.105], [6.07, 4.717, 16.24], [-0.133, 5.262, 18.157], [4.207, 1.844, 14.287], [5.372, 6.906, 15.871], [-0.06, 8.547, 18.005]]}, "notes_on_the_results": {"known_limit": "Where our DFT code holds a lanthanide's 4f shell in the core, it uses pslibrary's PAW files with an added f projector. That projector was set by agreement with VASP, so a repeat in VASP isn't wholly independent. "}, "run_times": ["melt and quench of 2 cells with the learned potential PET-MAD, 64 runs (166 atoms): 2,020 to 5,031 s each on 4 vCPUs (AMD EPYC, Intel Xeon).", "r²SCAN relaxation in our DFT code, 128 runs (166 atoms): 117 to 952 s each on 16 vCPUs (AMD EPYC, Intel Xeon).", "HSE06 single point in our DFT code, 4 runs (166 atoms): 514 to 1,185 s each on 16 vCPUs (AMD EPYC, Intel Xeon)."]}